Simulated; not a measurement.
{"formula": "Y3RhIr2", "space_group": "Cmmm", "property": "magnetic ground state among collinear orders", "method": {"name": "r²SCAN", "program": "dft", "known_error": "On metals with no moment on V to Ni or in an f shell in our tests, it told rightly whether a magnet has a net moment or is an antiferromagnet in 4 of 7, gave moments to 7 of 18 that have no magnetic order, and made weak magnets' moments several times too large. Its competing phases and elements may have used any of our builds. Put on one zero, their energies agreed within 0.13 meV per atom in nine of ten, but about one magnetic run in fifty ended in another state."}, "notes": ["The moments are spins alone, and a site's is that within a sphere whose radius is about 0.4 of its atom's shortest bond.", "The values with spin–orbit coupling rest on a further run, with no atom moved and the spins started along c. All the others leave it out."], "caution": "Some of these results are doubtful; see the notes after them.", "values": {"magnetic_order": "antiferromagnetic", "kind_of_order_is_decided_in_this_method": false, "net_moment_μB_per_formula_unit": 0.0, "site_moments_μB": {"Rh": [0.11, -0.11], "Ir": [0.17, -0.17]}, "with_spin_orbit": {"sizes_of_spin_moments_μB": {"Ir": 0.17}}, "without_it_on_the_same_k_points": {"sizes_of_spin_moments_μB": {"Ir": 0.18}}, "list_of_orders": [{"order": "parallel spins (0.1 μB on Ir)", "energy_meV_per_magnetic_atom": 0}, {"order": "the ground state's order (spins opposed in half of the Ir–Rh pairs at 3.40 Å and 1/4 of the Ir–Ir pairs at 3.43 Å)", "energy_meV_per_magnetic_atom": 0.9}, {"order": "no moments", "energy_meV_per_magnetic_atom": 2.1}]}, "structure": {"cell": {"a": 4.821, "b": 14.467, "c": 3.431}, "sites": [["Y", "2a", 0, 0, 0], ["Y", "4i", 0, 0.3327, 0], ["Rh", "2c", 0.5, 0, 0.5], ["Ir", "4j", 0, 0.1659, 0.5]], "relaxed_in": "r²SCAN", "starting_structure": "a calculated one from the Alexandria database"}, "ground_state": {"method": "r²SCAN", "program": "dft", "energy_above_hull_meV_per_atom": 8}, "notes_on_the_results": {"notes": ["By their coarse meshes of k-points, the list's energies can be several meV off.", "The magnetic order is undecided, since the lowest states are too close to rank with confidence. The values are for one of them. Spins are opposed in half of the Ir–Rh pairs at 3.40 Å and in 1/4 of the Ir–Ir pairs at 3.43 Å. The spins form alternating (110) layers, 1.5 Å apart. Only some starts reach its moments, and DFT often gives such a metal moments that the real one lacks, so this one's may not be real.", "This is the lowest state found from eight collinear starts. The list's distances and energies, per Rh or Ir atom, are from rougher runs with fewer k-points, on the structure relaxed from parallel spins. With the two compared states relaxed and with the full k-points, this state lies 0.7 meV per Rh or Ir atom below parallel spins. The list leaves out further states, from +2.7 up.", "In its magnetic order, a distortion strains the crystal by up to 0.3%, which is averaged out in the structure that is given."]}}